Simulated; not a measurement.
{"formula": "Rb2BiPuTe4", "space_group": "P2/m", "property": "refractive index and optical absorption", "method": {"name": "r²SCAN+rVV10 by independent particles, moved to HSE06's gap, without excitons, local fields, phonons or spin–orbit coupling", "program": "dft", "known_error": "We have no test on magnets, and in our tests on 54 other crystals with direct gaps over 1.2 eV, it missed the refractive index measured below the gap by 3% on average."}, "notes": ["Spin–orbit coupling, which is left out, splits a partly filled f shell, and may change the gap and this spectrum markedly.", "The onsets share the error of HSE06's gap. We have no test on such magnets, and in our tests on four magnetic dioxides of actinides HSE06 missed the measured gap by 0.3 eV on average.", "The remaining notes are on the crystal's structure and ground state.", "A partly filled 5f shell has several states in r²SCAN, and a calculation can end in one that is up to 0.1 eV per atom above the lowest, with another gap and another ranking of the magnetic orders.", "With moments on an open 5f shell, the gap in r²SCAN+rVV10 was typically one to two thirds of HSE06's in our tests, both without spin–orbit coupling, which may narrow them.", "r²SCAN+rVV10 can choose the wrong magnetic order, or give one to a crystal that really has none."], "caution": "Some of these results are doubtful; see the notes after them.", "structure": {"cell": {"a": 7.947, "b": 4.614, "c": 8.813, "beta": 107.62}, "sites": [["Rb", "1a", 0, 0, 0], ["Rb", "1e", 0.5, 0.5, 0], ["Bi", "1f", 0, 0.5, 0.5], ["Pu", "1g", 0.5, 0, 0.5], ["Te", "2m", 0.2353, 0, 0.7046], ["Te", "2n", 0.2662, 0.5, 0.2956]], "relaxed_in": "r²SCAN+rVV10", "starting_structure": "a calculated one from the Alexandria database"}, "values": {"refractive_index_at_long_wavelengths": 2.7, "electronic_permittivity": 7.29, "refractive_index_at_589_nm": 3.09, "refractive_index_at_589_nm_by_polarisation": {"nearly perpendicular to the ab plane": 2.73, "at 3° from a": 3.11, "along b": 3.4}, "birefringence_at_long_wavelengths": 0.324, "birefringence_at_589_nm": 0.671, "abbe_number": null, "onset_of_direct_absorption_at_1_per_μm_eV": 2.16, "onset_above_band_gap_eV": 0.47, "onset_of_direct_absorption_at_10_per_μm_eV": 2.69, "direct_absorption_at_589_nm_per_μm": 0.47, "efficiency_of_an_ideal_solar_cell_0.5_μm_thick_by_direct_absorption_percent": 14.6}, "ground_state": {"method": "r²SCAN+rVV10", "program": "dft", "energy_above_hull_meV_per_atom": 2, "magnetic_order": "antiferromagnetic"}, "notes_on_the_results": {"notes": ["Every transition is moved up by 0.87 eV, which makes the least direct gap 1.71 eV, as in HSE06. The band gap in HSE06 is 1.69 eV, and without phonons nothing is absorbed between the two.", "The transition across r²SCAN+rVV10's least direct gap is forbidden or nearly so: its Kane energy 2|p|²/m is under 0.01 eV. The first transition at that point whose mean Kane energy is 1 eV or more lies 1.15 eV higher.", "Direct absorption that is under 1 per μm, but can still matter in a thick piece, begins at the least direct gap of 1.71 eV.", "Some polarisation reaches 1 per μm at 2.14 eV, and at 2.77 eV all of them do, a spread of 0.64 eV. The first polarisation lies along b and the last at 9° from c, 90° apart. In between, the strongest absorption falls back to 1.9 per μm, at 2.54 eV.", "Up to 9 eV, the mean ε₂, smoothed by 0.1 eV, has peaks of 15 at 4.2 eV and 5.8 at 7.2 eV.", "Light of 589 nm lies above the direct gap, so the index there is the real part of a complex one, which we haven't tested and which can change fast with the wavelength. The mean index rises by 0.4083 from 656 to 486 nm, for an Abbe number of 5.1, which doesn't count, since the crystal absorbs at or near those wavelengths.", "Sunlight (AM1.5G) offers 22.9 mA/cm² above the band gap of 1.69 eV, of which a film 500 nm thick on a mirror, with no reflection at its front, absorbs 11.6. With only the radiative loss of a perfect absorber with that gap, a film's efficiency would be 14.6%. That is as uncertain as the absorption near the edge.", "The shift exceeds the gap that it corrects, so the strength of the absorption near the edge is uncertain. Where that absorption is strong, the index is uncertain too, even at long wavelengths. In a magnet one shift for all transitions is crude, and those within an ion's own shell, which colour many such crystals, are missing. With Bi and Pu, spin–orbit coupling could lower the edge by anything from almost nothing to about 1.2 eV, and no value from this spectrum is corrected for that. If p, d or f levels of Bi, Pu and Te form a band edge, spin–orbit coupling mixes them, which can brighten a weak or forbidden transition, though not one that parity forbids, and can shrink the spread between polarisations. r²SCAN+rVV10 misplaces the f levels of Pu, so the transitions from or to them are unreliable.", "The remaining notes are on the crystal's structure and ground state.", "The ground state's moments on plutonium are the spins alone, without the orbital moments that spin–orbit coupling brings. The real moments on plutonium, and their order, may be quite different, or they may vanish."]}, "run_times": {"this_property": ["HSE06 single point with band energies, 2 runs (16 atoms, 18 k-points, bands at 8 k-points, spin-polarised): 15 to 19 min each on 32 vCPUs (Intel Xeon).", "PBEsol+U single point, 2 runs (16 atoms, 6 k-points, spin-polarised): 30 s to 1.7 min each on 4 vCPUs (Intel Xeon).", "PBEsol+U search for the lowest filling of the orbitals (16 atoms, 6 k-points, spin-polarised, light settings): 5.1 min on 4 vCPUs (Intel Xeon).", "r²SCAN+rVV10 single point with independent-particle optics, 2 runs (16 atoms, 64 k-points, spin-polarised): 3.7 min (1 k-point for the optics, 52 empty bands) and 75 min (128 empty bands, k·p interpolation between the k-points) on 16 vCPUs (Intel Xeon).", "Together these used 40 vCPU-hours."]}}